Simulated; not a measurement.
{"formula": "ScTiPt6", "space_group": "P4/mmm", "property": "orbital make-up of the electronic states", "method": {"name": "r²SCAN, with Löwdin's projections of the states", "program": "our DFT code", "known_error": "In our tests on 61 crystals, our DFT code and VASP agreed within 0.05 eV on a centre and 1 point on a share nine times in ten, but another choice of orbitals often changes a share by 10 to 60% of itself, and typically moves a centre by 0.1 eV, or by 0.3 for an early metal's d and 0.7 for a metal's p."}, "notes": ["Our DFT code projects the states on free atoms' orbitals, made orthogonal by Löwdin's method, and our own script averages over energy, so counts and shares are approximate.", "A shell's centre is the mean energy of the middle 80% of its filled states, over all its element's atoms, and its marks are the means around their 10% and 90% points. Its count includes its share of the bonds, so a formally empty shell has one too.", "Energies are from the Fermi level, and states are counted down to −12 eV, or −17 for Sc 3d and Ti 3d. A shell may have gaps between its marks, so its centre is a mean and needn't be a level. Weight in a distant band can pull a mark far out, and the centre too.", "Densities of states are of both spins, and are converged to about 5%, except beside narrow peaks and in dips. Those at the Fermi level are averaged over about 0.1 eV, so beside a steep edge they take in its tail.", "The rest of the states lies in shells that aren't named, such as most elements' outer s, or in no orbital, as between the atoms. Most metals' empty p shells aren't projected on, so their neighbours' counts and shares take in part of that weight.", "The d shell of Sc is wide enough to take in part of the neighbours' states, so its weight in the filled states and at the Fermi level can be too high.", "These states are calculated without spin–orbit coupling, which would split Pt 5d."], "values": {"filled_shells": {"Sc 3d": {"electrons_per_atom": 1.8, "centre_eV": -3.27, "lower_mark_eV": -6.0, "upper_mark_eV": -0.9}, "Ti 3d": {"electrons_per_atom": 2.7, "centre_eV": -3.11, "lower_mark_eV": -6.1, "upper_mark_eV": -0.8}, "Pt 5d": {"electrons_per_atom": 8.9, "centre_eV": -3.66, "lower_mark_eV": -5.9, "upper_mark_eV": -1.3}}, "states_at_the_fermi_level_per_eV_per_atom": 0.43, "mean_states_per_eV_per_atom_in_ranges_from_the_fermi_level": {"−1.5 to 0 eV": 0.73, "−0.3 to 0 eV": 0.63, "0 to 0.3 eV": 0.3, "0 to 1.5 eV": 0.72}, "shares_at_the_fermi_level_percent": {"Pt 5d": 89, "Ti 3d": 4, "Sc 3d": 2, "the rest": 6}, "states_at_the_fermi_level_per_eV_per_atom_of_its_element": {"Sc 3d": 0.065, "Ti 3d": 0.14, "Pt 5d": 0.51}}, "structure": {"cell": {"a": 3.948, "c": 7.898}, "sites": [["Sc", "1a", 0, 0, 0], ["Ti", "1b", 0, 0, 0.5], ["Pt", "1c", 0.5, 0.5, 0], ["Pt", "1d", 0.5, 0.5, 0.5], ["Pt", "4i", 0, 0.5, 0.2574]], "relaxed_in": "r²SCAN", "starting_structure": "a calculated one from the Alexandria database"}, "ground_state": {"method": "r²SCAN", "program": "our DFT code", "energy_above_hull_meV_per_atom": 0, "magnetic_order": "none"}, "notes_on_the_results": {"notes": ["Within 1.5 eV of the Fermi level the density of states, per eV and atom and averaged over about 0.1 eV, is highest (1.75) at +1.20 eV. Within 1.5 eV of the Fermi level it is lowest (0.060) at +0.50 eV."]}, "run_times": {"this_property": ["Our DFT code, r²SCAN single point with density of states (8 atoms, 405 k-points, 2,601-point k-mesh for the density of states): 12 s on 16 vCPUs (AMD EPYC)."]}}